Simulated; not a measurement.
{"material": "amorphous SiO₂/largely crystalline HfO₂ with an oxide layer of 75% Sn and 25% Nd", "family": "dipole layers between amorphous silica and largely crystalline hafnia", "design": {"dopant": "Sn", "codopant": "Nd", "share": 25}, "added_cations_1e14_per_cm2": {"Nd": 1.81, "Sn": 5.44}, "method": "Learned potentials made this structure. NEP89 quenched the two films, and PET-MAD relaxed them, and then, with every mass set to 25 u, melted the middle of the stack at 5000 K, held it at 3200 K for 4.5 ps, cooled it to 1400 K in 9 ps and then to 100 K, and relaxed it. r²SCAN in our DFT code at 500 eV (PAW, Γ point, dipole correction) then relaxed it for up to 12 steps, towards 0.12 eV/Å. Atoms tagged 0 stayed where the potentials put them, and those tagged 2 moved as one body. The undoped stacks' and crystalline oxides' values were calculated beforehand in our DFT code, with the same PAW files. A threshold shift is the vacuum step of a blank, which is the same stack with a layer of HfO₂, less this stack's. The learned potential is poor for open 4f shells, so it melted La in place of Nd, and only the DFT relaxation tells the two apart. There Nd is trivalent, with its 4f electrons held in the core, so their levels are left out of the gap.", "check_against_measurements": "This method missed its check: for six elements, differences between mean shifts were 0.32 V off, where 0.25 was allowed and predicting no change gives 0.44. That supports a large change's direction, and not its size. The other quantities are unchecked. No measured shift was compared for Nd. No measured shift was compared for Sn.", "limits": "There is no silicon channel, gate metal or fixed charge, and the layer was put at the interface by hand. The potentials have no explicit long-range electrostatics. PET-MAD's energies favour large dipoles more than r²SCAN's do, so it probably exaggerates differences between layers. The slab's free faces can set its gap. The melt's height is fixed by an assumed volume for each oxide, which the added thickness mostly repeats.", "note": "This is one small glass. Its step scatters from glass to glass by 0.6 to 1.2 V, depending on the layer, so only the mean of many is a prediction. A state's shares are as our DFT code divides it among the atoms, and another division would give other shares.", "caution": "Some of these results are doubtful; see the notes after them.", "zero_of_the_shifts": "The blank only adds HfO₂ to HfO₂, which should shift nothing, yet its vacuum step lies 0.26 ± 0.05 V from that of the stack with no layer, for an unknown cause. So the zero of these shifts is unsure by about that much, and those from the blank were mostly more negative than the measured ones. This layer's mean shift is negative from the blank and positive from the stack with no layer, so the calculation doesn't show which way it moves a threshold.", "threshold_shift_of_all_cells_V": {"mean": -0.174, "standard_error": 0.07, "cells": 122, "mean_from_the_stack_with_no_layer": 0.072}, "r2SCAN": {"vacuum_step_hafnia_less_silica_eV": -0.966, "slab_gap_eV": 1.65, "highest_filled_state_shares": {"Si": 0.0, "O": 0.95, "Hf": 0.04, "Nd": 0.0, "Sn": 0.0}, "lowest_empty_state_shares": {"Si": 0.04, "O": 0.55, "Hf": 0.0, "Nd": 0.01, "Sn": 0.4}, "threshold_shift_V": -0.639, "largest_force_left_eV_per_angstrom": 0.102, "dopants": {"Nd": {"effective_coordination_number": 5.75, "oxygen_bond_angstrom": 2.416, "share_of_its_oxygens_on_Si": 0.33, "share_of_its_oxygens_on_Hf": 0.58}, "Sn": {"effective_coordination_number": 4.67, "oxygen_bond_angstrom": 1.998, "share_of_its_oxygens_on_Si": 0.52, "share_of_its_oxygens_on_Hf": 0.3}}, "Si_O_Si_bridges": 41, "oxygens_on_one_Si": 14, "O_O_bonds": 0}, "structure_from_the_learned_potentials": {"cell_angstrom": [10.5, 10.5, 30.0], "elements": "Si Si O O Si O O Si O Si Si Si O O O O Si Si O O O O Si O O O O O Si O Si O O O O O Si O Si O Si O O O O O O O O O Si O Si Si Si Si O Si O O O O O Si Si O O O O O O Si O Hf O Hf O O O O O O O O O Hf O Hf Hf O O O O O O Hf Hf O Hf Hf O O O O O O Hf Hf O Hf Hf Hf O O Hf O Hf O O Hf O Hf O O Hf Hf O Hf O O O O O O Hf O O O O Hf O Hf O O O Nd O O O Sn O Sn O Sn O O O Sn O O Sn Nd O O Sn O O", "tags": "01100001000110100010110101011010010101101011100000010111000111101101010122212111112121121221121211112112222111212221222222221211222111221122111111111111111111111111111", "positions_angstrom": [[4.136, 7.156, 6.68], [7.489, 0.272, 11.771], [7.529, 1.642, 10.869], [8.192, 3.64, 8.998], [0.783, 10.255, 6.332], [3.46, 0.611, 9.364], [5.888, 6.121, 8.898], [5.468, 3.69, 12.847], [10.328, 5.417, 8.277], [1.398, 2.364, 6.825], [1.23, 7.497, 6.251], [8.994, 5.556, 15.024], [8.27, 9.466, 11.157], [1.045, 3.868, 6.401], [2.781, 2.662, 10.599], [9.166, 0.664, 9.197], [3.33, 0.616, 7.756], [4.938, 7.411, 9.295], [4.027, 3.666, 13.616], [4.761, 0.127, 7.217], [4.864, 0.748, 14.308], [9.133, 7.007, 18.477], [5.347, 4.935, 7.876], [3.318, 0.344, 12.031], [4.253, 4.158, 8.786], [7.793, 6.922, 11.626], [7.31, 9.97, 7.433], [3.433, 5.006, 11.252], [8.95, 8.005, 11.25], [4.71, 5.647, 6.561], [8.366, 2.988, 10.475], [0.608, 2.029, 8.206], [0.932, 1.259, 5.696], [4.379, 8.884, 13.703], [3.703, 7.352, 8.239], [5.227, 3.227, 11.273], [5.804, 9.42, 7.501], [6.038, 5.243, 12.778], [1.385, 9.278, 16.167], [8.168, 1.87, 7.051], [0.014, 1.485, 9.624], [9.794, 10.191, 6.928], [0.944, 0.236, 16.798], [5.905, 10.398, 11.981], [1.892, 6.715, 13.308], [0.265, 6.257, 5.808], [1.03, 7.616, 7.88], [5.348, 8.243, 6.433], [2.071, 10.156, 7.35], [5.714, 8.797, 9.005], [7.937, 3.423, 7.425], [9.959, 2.65, 10.6], [8.584, 0.428, 7.675], [2.69, 1.047, 10.699], [3.954, 3.769, 10.388], [0.489, 7.597, 13.778], [6.418, 3.913, 7.248], [10.377, 4.962, 6.714], [2.784, 7.264, 5.823], [4.323, 7.616, 10.791], [1.264, 6.491, 10.257], [7.962, 4.242, 11.358], [5.702, 7.775, 17.011], [0.256, 6.779, 9.045], [4.595, 10.306, 12.941], [7.799, 6.444, 15.744], [2.973, 2.084, 7.127], [9.544, 7.605, 9.778], [0.846, 8.879, 5.481], [10.134, 7.92, 12.428], [8.918, 4.305, 6.47], [7.575, 5.465, 12.295], [3.49, 0.46, 24.455], [10.11, 7.458, 22.992], [5.976, 2.208, 22.692], [8.454, 5.838, 20.074], [5.974, 5.707, 22.699], [4.526, 7.424, 20.87], [7.029, 2.277, 18.764], [2.303, 3.631, 15.973], [4.363, 5.693, 18.852], [2.035, 7.453, 20.548], [0.725, 9.206, 22.699], [6.783, 5.838, 18.638], [0.722, 5.708, 22.705], [0.534, 7.592, 18.998], [3.005, 9.462, 16.146], [2.197, 2.209, 24.084], [5.758, 0.459, 19.028], [8.739, 3.957, 24.46], [8.699, 2.213, 22.496], [9.272, 4.198, 15.798], [4.501, 9.24, 19.027], [3.452, 2.215, 22.5], [9.676, 9.485, 18.812], [10.11, 3.958, 22.989], [3.184, 2.216, 20.409], [1.304, 5.67, 18.877], [0.514, 3.833, 19.153], [8.412, 2.234, 20.389], [5.975, 9.207, 22.696], [8.162, 0.552, 13.204], [9.89, 3.9, 20.83], [3.451, 9.206, 22.503], [3.488, 3.957, 24.458], [8.697, 5.707, 22.503], [2.196, 5.706, 24.088], [3.102, 9.233, 20.444], [7.303, 0.494, 20.533], [8.41, 9.237, 20.384], [2.196, 9.206, 24.087], [0.58, 0.469, 19.099], [8.739, 0.46, 24.45], [8.737, 7.458, 24.462], [7.445, 9.206, 24.084], [9.844, 7.478, 20.812], [10.113, 0.458, 22.983], [6.297, 3.956, 24.51], [3.447, 5.707, 22.502], [7.447, 2.209, 24.08], [3.487, 7.457, 24.457], [4.863, 0.458, 22.985], [6.3, 0.46, 24.51], [1.047, 3.956, 24.516], [3.037, 5.714, 20.381], [7.445, 5.706, 24.087], [6.277, 3.94, 16.954], [5.763, 4.006, 19.191], [1.05, 0.459, 24.51], [1.047, 7.46, 24.519], [6.297, 7.458, 24.512], [1.735, 9.291, 18.94], [4.597, 0.552, 20.798], [2.028, 0.545, 20.63], [4.859, 3.957, 22.984], [8.699, 9.204, 22.502], [4.566, 3.93, 20.842], [2.04, 3.917, 20.588], [0.725, 2.21, 22.696], [4.86, 7.456, 22.986], [8.068, 1.471, 16.192], [5.708, 7.565, 19.228], [7.286, 4.075, 20.521], [4.381, 6.132, 15.441], [6.902, 9.613, 15.286], [3.099, 1.574, 16.689], [9.122, 4.457, 18.499], [1.119, 0.65, 10.481], [1.775, 2.206, 18.684], [8.28, 3.132, 17.204], [7.039, 9.244, 18.741], [6.928, 1.1, 14.636], [8.588, 5.293, 13.511], [6.034, 5.859, 16.527], [5.149, 0.372, 17.025], [0.644, 8.076, 16.96], [4.447, 2.275, 18.785], [2.72, 6.749, 11.466], [10.248, 6.612, 14.842], [6.532, 2.844, 13.699], [4.958, 9.255, 15.7], [8.507, 8.641, 16.852], [9.847, 0.527, 20.835], [7.246, 7.475, 20.577], [3.056, 4.9, 14.76], [0.886, 8.949, 14.587], [9.689, 2.058, 18.702]]}, "structure_after_r2SCAN": {"cell_angstrom": [10.5, 10.5, 30.0], "elements": "Si Si O O Si O O Si O Si Si Si O O O O Si Si O O O O Si O O O O O Si O Si O O O O O Si O Si O Si O O O O O O O O O Si O Si Si Si Si O Si O O O O O Si Si O O O O O O Si O Hf O Hf O O O O O O O O O Hf O Hf Hf O O O O O O Hf Hf O Hf Hf O O O O O O Hf Hf O Hf Hf Hf O O Hf O Hf O O Hf O Hf O O Hf Hf O Hf O O O O O O Hf O O O O Hf O Hf O O O Nd O O O Sn O Sn O Sn O O O Sn O O Sn Nd O O Sn O O", "tags": "01100001000110100010110101011010010101101011100000010111000111101101010122212111112121121221121211112112222111212221222222221211222111221122111111111111111111111111111", "positions_angstrom": [[4.136, 7.156, 6.68], [7.46, 0.384, 11.744], [7.498, 1.744, 10.826], [8.192, 3.64, 8.998], [0.783, 10.255, 6.332], [3.46, 0.611, 9.364], [5.888, 6.121, 8.898], [5.383, 3.951, 12.777], [10.328, 5.417, 8.277], [1.398, 2.364, 6.825], [1.23, 7.497, 6.251], [8.936, 5.976, 14.965], [8.308, 9.599, 11.178], [1.045, 3.868, 6.401], [2.705, 2.711, 10.517], [9.166, 0.664, 9.197], [3.33, 0.616, 7.756], [4.938, 7.411, 9.295], [3.965, 4.016, 13.578], [4.761, 0.127, 7.217], [4.784, 1.097, 14.034], [8.751, 7.649, 18.308], [5.347, 4.935, 7.876], [3.246, 0.422, 11.953], [4.253, 4.158, 8.786], [7.794, 7.045, 11.428], [7.31, 9.97, 7.433], [3.38, 5.069, 11.172], [8.966, 8.129, 11.148], [4.71, 5.647, 6.561], [8.382, 3.066, 10.493], [0.608, 2.029, 8.206], [0.932, 1.259, 5.696], [4.289, 9.156, 13.689], [3.703, 7.352, 8.239], [5.146, 3.283, 11.283], [5.804, 9.42, 7.501], [5.973, 5.467, 12.511], [1.118, 9.821, 15.914], [8.168, 1.87, 7.051], [-0.012, 1.507, 9.615], [9.794, 10.191, 6.928], [0.668, 0.832, 16.376], [5.881, 10.466, 11.863], [1.938, 6.896, 13.261], [0.265, 6.257, 5.808], [1.03, 7.616, 7.88], [5.348, 8.243, 6.433], [2.071, 10.156, 7.35], [5.714, 8.797, 9.005], [7.937, 3.423, 7.425], [9.964, 2.679, 10.596], [8.584, 0.428, 7.675], [2.632, 1.101, 10.637], [3.896, 3.799, 10.361], [0.506, 7.818, 13.67], [6.418, 3.913, 7.248], [10.377, 4.962, 6.714], [2.784, 7.264, 5.823], [4.314, 7.674, 10.781], [1.195, 6.453, 10.294], [8.062, 4.344, 11.384], [5.436, 8.32, 16.824], [0.256, 6.779, 9.045], [4.564, 10.493, 12.816], [7.794, 6.99, 15.622], [2.973, 2.084, 7.127], [9.583, 7.724, 9.689], [0.846, 8.879, 5.481], [10.167, 8.015, 12.297], [8.918, 4.305, 6.47], [7.551, 5.636, 12.178], [3.067, 1.164, 24.209], [9.687, 8.161, 22.745], [5.553, 2.912, 22.445], [8.065, 6.462, 19.878], [5.551, 6.411, 22.452], [4.106, 8.117, 20.623], [6.634, 2.915, 18.557], [2.097, 4.212, 15.81], [3.975, 6.356, 18.642], [1.634, 8.141, 20.306], [0.302, 9.91, 22.453], [6.411, 6.459, 18.415], [0.299, 6.412, 22.458], [0.151, 8.272, 18.799], [2.737, 9.963, 16.042], [1.774, 2.912, 23.837], [5.399, 1.108, 18.805], [8.315, 4.66, 24.214], [8.276, 2.917, 22.249], [9.169, 4.614, 15.756], [4.134, 9.891, 18.766], [3.029, 2.919, 22.253], [9.311, 10.153, 18.61], [9.686, 4.661, 22.742], [2.787, 2.894, 20.156], [0.911, 6.353, 18.627], [0.123, 4.516, 18.888], [8.009, 2.912, 20.174], [5.552, 9.91, 22.45], [8.062, 0.78, 13.18], [9.487, 4.616, 20.585], [3.027, 9.909, 22.256], [3.065, 4.661, 24.211], [8.273, 6.41, 22.257], [1.773, 6.41, 23.842], [2.731, 9.908, 20.192], [6.914, 1.153, 20.31], [8.004, 9.877, 20.157], [1.773, 9.91, 23.84], [0.19, 1.14, 18.929], [8.316, 1.164, 24.204], [8.314, 8.161, 24.215], [7.022, 9.91, 23.838], [9.454, 8.184, 20.591], [9.69, 1.162, 22.736], [5.874, 4.66, 24.263], [3.024, 6.41, 22.255], [7.024, 2.912, 23.834], [3.064, 8.16, 24.21], [4.44, 1.162, 22.739], [5.876, 1.163, 24.263], [0.624, 4.66, 24.269], [2.628, 6.388, 20.142], [7.022, 6.41, 23.84], [6.06, 4.54, 16.696], [5.363, 4.653, 18.951], [0.627, 1.162, 24.263], [0.624, 8.163, 24.273], [5.874, 8.162, 24.266], [1.362, 9.986, 18.684], [4.195, 1.228, 20.538], [1.632, 1.222, 20.414], [4.436, 4.661, 22.738], [8.276, 9.907, 22.255], [4.149, 4.596, 20.584], [1.622, 4.585, 20.317], [0.302, 2.913, 22.45], [4.437, 8.159, 22.739], [7.835, 1.914, 16.123], [5.32, 8.2, 19.001], [6.853, 4.724, 20.311], [4.38, 6.613, 15.134], [6.663, 10.062, 15.218], [2.708, 2.107, 16.528], [8.692, 5.09, 18.313], [1.081, 0.652, 10.45], [1.379, 2.843, 18.421], [7.958, 3.646, 17.031], [6.67, 9.894, 18.51], [6.789, 1.474, 14.528], [8.449, 5.657, 13.489], [5.972, 6.469, 16.311], [4.829, 1.021, 16.776], [0.198, 8.75, 16.727], [4.051, 2.924, 18.516], [2.703, 6.816, 11.392], [10.319, 6.83, 14.745], [6.501, 3.234, 13.674], [4.692, 9.809, 15.601], [8.221, 9.26, 16.719], [9.453, 1.233, 20.602], [6.841, 8.121, 20.35], [3.037, 5.355, 14.636], [0.863, 9.242, 14.339], [9.308, 2.712, 18.474]]}, "notes_on_the_results": {"known_limit": "Where our DFT code holds a lanthanide's 4f shell in the core, it uses pslibrary's PAW files with an added f projector. That projector was set by agreement with VASP, so a repeat in VASP isn't wholly independent. "}, "run_times": ["melt and quench of 2 cells with the learned potential PET-MAD, 64 runs (167 atoms): 2,183 to 5,127 s each on 4 vCPUs (AMD EPYC, Intel Xeon).", "r²SCAN relaxation in our DFT code, 128 runs (167 atoms): 126 to 1,354 s each on 16 vCPUs (AMD EPYC, Intel Xeon).", "HSE06 single point in our DFT code, 3 runs (167 atoms): 932 to 1,155 s each on 16 vCPUs (Intel Xeon)."]}